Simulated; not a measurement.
{"formula": "CaB6", "space_group": "Pm-3m", "property": "the elastic constants, and the bulk, shear and Young's moduli", "method": {"name": "small strains, starting from the crystal as relaxed in revPBE", "program": "our DFT code", "run_in": "revPBE", "as_run": ["Our DFT code strained the relaxed crystal, in revPBE."], "in_general": "The cell is strained slightly along each independent direction, its atoms are relaxed, and the elastic constants are read from the stresses, in the ground state's own method and magnetic order. The moduli are Hill's means for a dense polycrystal at 0 K. They say how a perfect crystal gives at first, and nothing of when it yields or breaks. Our DFT code, VASP or ABINIT gives the forces and stresses, and our own scripts fit the constants to them. Outside our DFT code they also relax the atoms, and they correct VASP's stress for its cutoff."}, "notes": ["Our DFT code strained the relaxed crystal, in revPBE."], "caution": "Some of these results are doubtful; see the notes after them.", "values": {"bulk_modulus_in_GPa": 144, "shear_modulus_in_GPa": 83, "Young's_modulus_in_GPa": 209}, "structure": {"cell": {"a": 4.172}, "sites": [["Ca", "1a", 0, 0, 0], ["B", "6f", 0.202, 0.5, 0.5]], "relaxed_in": "revPBE", "starting_structure": "a measured one from the Crystallography Open Database"}, "notes_on_the_results": {"notes": ["Elastic constants in GPa (atoms relaxed under strains of about 1%): C₁₁ = 419, C₁₂ = 6.3, C₄₄ = 40.2.", "A polycrystal, by Hill's mean: bulk modulus 144 GPa, shear modulus 83.0 GPa, Young's modulus 209 GPa, Poisson's ratio 0.26. The crystal is so anisotropic that the mean is only a rough guide, since Reuss's and Voigt's bounds put the shear modulus between 59.4 and 107 GPa."]}, "run_times": {"this_calculation": ["Our DFT code, revPBE relaxation in a fixed cell for the elastic constants, 2 runs (7 atoms, 16×16×16 k-mesh, 4 steps): 8 to 14 s each on 16 vCPUs."]}}